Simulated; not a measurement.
{"formula": "MgGa4O7", "space_group": "C2/c", "property": "point defect", "of": {"defect": "Cl on O's site", "site": ["O", "8f", 0.1014, 0.2414, 0.6141]}, "method": {"name": "HSE06 supercell at one k-point, with the atoms held where r²SCAN left them after a search in PBEsol, and corrected for its size", "program": "VASP 6.6.1, with our DFT code for the band gap and the permittivities, and pydefect 0.10.1 for the correction"}, "notes": ["The remaining notes are on the crystal's structure and ground state.", "The gap in r²SCAN is typically 20 to 30% too narrow, by our tests."], "caution": "Some of these results are doubtful; see the notes after them.", "values": {"host_band_gap_eV": 4.5, "stable_charges": [1, -1], "transition_levels": [{"charges": "+1/-1", "above_valence_band_eV": 4.31, "below_conduction_band_eV": 0.19}]}, "structure": {"cell": {"a": 12.581, "b": 8.856, "c": 5.471, "beta": 104.97}, "sites": [["Mg", "4e", 0, 0.2194, 0.25], ["Ga", "8f", 0.1212, 0.4359, 0.7133], ["Ga", "8f", 0.1465, 0.0836, 0.8319], ["O", "4e", 0, 0.4541, 0.25], ["O", "8f", 0.1014, 0.2414, 0.6141], ["O", "8f", 0.1053, 0.0849, 0.1302], ["O", "8f", 0.1994, 0.4364, 0.0553]], "relaxed_in": "r²SCAN", "starting_structure": "a guess, made by putting other elements into another crystal's structure, and relaxing or resizing it with learned potentials"}, "ground_state": {"method": "r²SCAN", "program": "our DFT code", "energy_above_hull_meV_per_atom": 41, "magnetic_order": "none"}, "notes_on_the_results": {"notes": ["Charges from +1 to −1 were calculated, in a supercell of 96 atoms whose images lie 10.4 Å apart. There, at one mean-value k-point, away from Γ, VASP relaxed 13 defect structures with PBEsol, and then, with r²SCAN, the best at each charge that the defect held. A relaxation stops, often at its first step in the second functional, once it is predicted to gain under 4 meV more in the first or 8 meV in the second, and that gain is counted. One that runs out of steps may have up to 50 meV left. The size correction (after Kumagai and Oba) uses a static permittivity of 6 to 26 by axis. Of three sites it is on the one that is lowest at a charge of +1, by 0.25 and 0.31 eV in PBEsol. Its other charges were started only there, and on another site its levels may differ. Of the four sites that O has, only three were calculated.", "VASP then ran HSE06 on three of the defect's structures and on the perfect cell, with the atoms held. Those are the states that were stable in r²SCAN or might become so, and the hybrid hasn't tested any other charge. The valence-band top is the perfect cell's highest level, moved by r²SCAN's step from its k-point to the true top, and the gap of 4.5 eV is HSE06's by our DFT code.", "As the Fermi level rises through the gap, the defect's charge goes from +1 to −1. (+1/−1) lies 4.31 eV above the valence-band top and 0.19 eV below the conduction-band bottom. It takes more than one electron at once (negative U), and there the charge 0 lies 0.16 eV higher by a hydrogen-like estimate.", "Counting from the valence-band top, the study from r²SCAN's energies, in the same gap, has (+1/−1) at 4.12 eV.", "At a charge of +1, it has 2 Ga at 2.25 to 2.32 Å and 1 Mg at 2.59 Å, where O had 2 Ga at 1.80 to 1.83 Å and 1 Mg at 2.08 Å, and lies 0.7 Å off the site. At a charge of −1, it has 4 Ga at 2.47 to 2.89 Å and 5 O at 2.76 to 3.00 Å, where O had 2 Ga at 1.80 to 1.83 Å, 1 Mg at 2.08 Å and 2 O at 3.00 to 3.16 Å (of which 1 Mg is now 3.28 Å away), and lies 2.2 Å off the site, and one O atom has moved 0.7 Å away from the defect's site.", "At a charge of −1 the extra electrons spread widely from each of the search's usual starting structures that settled in PBEsol, whose conduction band lies too low. So four distorted starting structures were relaxed again at a k-point where that band lies 0.85 eV higher. The lowest structure that kept those electrons localised was relaxed in r²SCAN at the usual k-point, and kept them there too.", "At a charge of −1 it has moved so far that it is really an interstitial beside a vacancy. Only the nearest neighbours are listed, so longer bonds may be left out.", "HSE06 often makes so wide a gap too narrow, by a few tenths of an eV or, in the widest, by over 2 eV, so levels may lie further from one edge or both than is given, and one just inside the true gap may be missed."], "on_the_method": {"known_error": "Twenty donors' levels were 0.13 eV from measured ones on average, but the eight deeper than 0.1 eV were 0.3 off and the worst 1.2."}}, "run_times": {"this_property": ["Our DFT code, r²SCAN single point (24 atoms, 36 k-points): 10 s on 4 vCPUs (Intel Xeon).", "Our DFT code, HSE06 single point with band energies (24 atoms, 30 k-points, bands at 2 k-points): 93 s on 16 vCPUs (Intel Xeon).", "Our DFT code, r²SCAN single point with band energies (24 atoms, 64 k-points, bands at 4 k-points): 21 s on 4 vCPUs (Intel Xeon).", "Our DFT code, r²SCAN DFPT Γ-point phonons, permittivity and Born charges with their ground state (24 atoms, 36 k-points, further k-points of its own for the field's response): 65 s on 16 vCPUs (AMD EPYC).", "pydefect, finite-size charge corrections, 21 runs: 2 to 5 s each on 4 vCPUs (AMD EPYC), summing to 69 s.", "Its runs, timed or not, include those on the perfect crystal, and the semilocal search for the defect's structures."]}}